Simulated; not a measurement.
{"formula": "HfS2", "space_group": "P-3m1", "property": "point defect", "of": {"defect": "Fe on Hf's site"}, "method": {"name": "r²SCAN+rVV10 supercell at one k-point, searched from several starting structures in PBEsol, corrected for its size, and set against HSE06's band edges", "program": "VASP 6.6.1, with our DFT code for the band edges and the permittivity, and pydefect 0.10.1 for the correction", "known_error": "Twenty-nine levels of Ti to Cu, nearly all in tetrahedral semiconductors, were 0.2 eV from measured ones on average, but both in gaps of over 3.5 eV were 0.8 too high; formation energies were 0.5 eV off for Schottky and Frenkel pairs, nearly all in halides, and a like calculation of neutral oxygen vacancies was 0.8 eV off. This method failed a later check on 3d metals on a host atom's site, though it would have passed without the cases in Ge. It missed 8 of 35 measured levels, and we allowed at most a fifth. With each missed one put at a band edge, it was off by 19% of the gap on average, and a guess of mid-gap by 23%. That leaves out 10 more, which it hadn't been run for. Of the 19 in hosts other than Ge it missed 1, and was off by 10%, against that guess's 24%."}, "notes": ["Charges from +2 to −4 were calculated, in a supercell of 54 atoms whose images lie 10.9 Å apart. There, at one mean-value k-point, away from Γ, VASP relaxed 39 defect structures with PBEsol, and then, with r²SCAN+rVV10, the best at each charge that the defect held. A relaxation stops, often at its first step in the second functional, once it is predicted to gain under 4 meV more in the first or 8 meV in the second, and that gain is counted. One that runs out of steps may have up to 50 meV left. The size correction (after Kumagai and Oba) uses a static permittivity of 5 to 36 by axis.", "Only the nearest neighbours are listed, so longer bonds may be left out.", "The remaining notes are on the crystal's structure and ground state.", "The gap in r²SCAN+rVV10 is typically 20 to 30% too narrow, by our tests."], "caution": "Some of these results are doubtful; see the notes after them.", "values": {"stable_charges": null, "transition_levels": null, "formation_energy_with_fermi_level_at_valence_band_top_eV": null, "formation_energy_with_fermi_level_in_mid_gap_eV": null}, "structure": {"cell": {"a": 3.63, "c": 5.88}, "sites": [["Hf", "1a", 0, 0, 0], ["S", "2d", "1/3", "2/3", 0.2445]], "relaxed_in": "r²SCAN+rVV10", "starting_structure": "a calculated one from the Materials Project"}, "ground_state": {"method": "r²SCAN+rVV10", "program": "our DFT code", "energy_above_hull_meV_per_atom": 0, "magnetic_order": "none"}, "notes_on_the_results": {"notes": ["The band edges are HSE06's, by our DFT code, 1.9 eV apart. Aligned by the mean electrostatic potential, HSE06's valence-band top lies 0.30 eV below r²SCAN+rVV10's, and its conduction-band bottom 0.20 eV above r²SCAN+rVV10's, whose gap is 1.35 eV with the supercell's settings. These values leave out spin–orbit coupling, which hardly changes the ground state's gap. Unless it is said below, a deep level stays put while those edges move, so its depth changes by that edge's shift.", "The defect's levels aren't settled, since at a charge of −2 a run didn't finish or didn't settle.", "The study goes on without counting those runs of the defect, so none of the numbers below is settled. That leaves no calculated state at a charge of −2, though one there may be stable. It may lie far lower, so any formation energy below may be far too high, and any charge beyond those that were calculated is a guess. As the Fermi level rises through the gap, the defect's charge goes from +1 to 0, then −1. (+1/0) lies 0.23 eV above the valence-band top and 1.63 eV below the conduction-band bottom. (0/−1) lies 0.56 eV above the valence-band top and 1.30 eV below the conduction-band bottom.", "At a charge of −1, with five unpaired electrons and 84% of the atoms' spin on one Fe, it has 6 S at 2.49 Å, where Hf had 6 S at 2.54 Å. At a charge of 0, with four unpaired electrons and 89% of the atoms' spin on one Fe, it has 6 S at 2.33 to 2.54 Å, where Hf had 6 S at 2.54 Å. At a charge of +1, with three unpaired electrons and 91% of the atoms' spin on one Fe, it has 6 S at 2.33 to 2.40 Å, where Hf had 6 S at 2.54 Å.", "Formation energy, not settled: 1.36 eV with the Fermi level in mid-gap (1.50 eV at the valence-band top and 0.43 eV at the conduction-band bottom), under the conditions of growth that favour the defect most, with chemical potentials, counted from the elements at 0 K, of −0.44 eV for Fe and −4.15 eV for Hf, in equilibrium with solid FeS₂ from the Materials Project.", "At a charge of 0 the defect can capture an electron from the conduction-band bottom, which frees 1.30 eV. Its luminescence isn't settled, since its levels aren't, so these numbers are only for information. The atoms then move, by 3.3 amu^½ Å in mass-weighted distance, and give 0.50 eV to phonons, so the emission peaks at 0.80 eV. Of that relaxation, 0.19 eV is the correction for the cell's size, mostly for the ions' polarisation beyond it. The motion and its forces are only those within the cell. By the forces that set off that motion, the phonons' mean energy is 31 meV, and so the Huang–Rhys factor is 16. That makes the band 0.29 eV wide at half its height in the cold, and 0.40 eV at 300 K. The two states' parabolas cross 0.32 eV up, which is the classical barrier to capture without light. Any error in HSE06's gap passes into these energies.", "Where Fe has a partly filled d or f shell, its levels are less sure, since r²SCAN misplaces such a shell. The spin isn't settled, since with two unpaired electrons the charge of 0 lies only about 0.01 eV higher than with four.", "These further numbers aren't settled. A state at a charge of −2 isn't counted, since the run of another spin didn't settle. If it is counted, then by r²SCAN+rVV10's own states, at +2, +1, 0, −1 and −2, the uncounted state at a charge of −2 misses being stable by 0.47 eV.", "No functional gave this defect settled charges or levels, so there are none to compare.", "The remaining notes are on the crystal's structure and ground state.", "Only estimates put some other structures of this formula higher, so one may still be lower. They rest on stored DFT results in our DFT code's r²SCAN, shifted by a fit to the scale of our DFT code's r²SCAN+rVV10. Only the shift depends on structures that a learned potential relaxed."]}, "run_times": {"this_property": ["Our DFT code, r²SCAN single point, 2 runs (3 atoms): 3 s (196 k-points) and 5 s (700 k-points) on 4 vCPUs (AMD EPYC).", "Our DFT code, r²SCAN single point with band energies, 3 runs (3 atoms): from 4 s (320 k-points, bands at 4 k-points) to 6 s (196 k-points, bands at 119 k-points) on 4 vCPUs (AMD EPYC), summing to 15 s.", "Our DFT code, HSE06 single point with band energies (3 atoms, 288 k-points, bands at 4 k-points): 27 s on 16 vCPUs (AMD EPYC).", "Our DFT code, r²SCAN DFPT Γ-point phonons, permittivity and Born charges with their ground state (3 atoms, 288 k-points, further k-points of its own for the field's response): 22 s on 4 vCPUs (AMD EPYC).", "pydefect, finite-size charge corrections, 41 runs: 2 to 4 s each on 4 vCPUs, summing to 1.9 min.", "Its runs, timed or not, include those on the perfect crystal, and any on an element, but not those behind its hull of competing phases."]}}